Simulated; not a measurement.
{"formula": "Y2ZnTiO6", "space_group": "P2_1/c", "property": "Seebeck coefficient against doping and temperature", "of": {"carriers": "holes"}, "method": {"name": "Boltzmann equation at a constant relaxation time, on r²SCAN's bands with spin–orbit coupling", "program": "The DFT code and BoltzTraP2 26.3.1", "known_error": "In our only tests with gaps over 1 eV in r²SCAN, on three oxides and TiCoSb, whose gaps reach 2.2 eV, it fell short of all 14 measured coefficients, typically by a third."}, "notes": ["BoltzTraP2 interpolated the bands from 368 k-points that symmetry leaves distinct, and misses further points near the edges by about 2 meV.", "Each mass is that of one parabolic band with as many holes and the same conductivity or Seebeck coefficient.", "The values without an axis are for grains of all orientations side by side. In so low a symmetry the axes are the conductivity's principal ones, which are found anew at each doping and temperature.", "While one sign of carrier conducts, the coefficient depends on how the relaxation time changes with energy, and not on its length. The second set of values has scattering in proportion to the density of states, which in doped crystals missed measurements by more, nearly always falling short, and sometimes had the wrong sign.", "Doping only moves the Fermi level in the static crystal's bands, which is crude at 10²¹ per cm³. Phonon drag and polarons are left out, and whether the crystal can be so doped or so heated isn't calculated.", "The remaining notes are on the crystal's structure and ground state.", "In a wide-gap oxide of Ti, V, Nb, Ta, Mo or W, the gap in r²SCAN is typically 0 to 15% below the measured edge of absorption, by our tests."], "caution": "Some of these results are doubtful; see the notes after them.", "values": {"net_doping_per_cm3": [1e+18, 1e+19, 1e+20, 1e+21], "seebeck_coefficient_microvolt_per_K": {"300 K": [793, 594, 397, 204], "600 K": [853, 654, 456, 258], "900 K": [881, 682, 484, 285]}, "seebeck_coefficient_with_scattering_by_density_of_states_microvolt_per_K": {"300 K": [717, 519, 325, 160], "600 K": [830, 632, 434, 243], "900 K": [876, 678, 480, 284]}, "seebeck_coefficient_by_axis_microvolt_per_K": {"best conducting": {"300 K": [792, 593, 396, 202], "600 K": [849, 650, 452, 254], "900 K": [876, 678, 479, 280]}, "second": {"300 K": [792, 594, 396, 204], "600 K": [849, 650, 452, 254], "900 K": [878, 679, 481, 282]}, "third": {"300 K": [800, 602, 404, 211], "600 K": [878, 680, 482, 285], "900 K": [903, 705, 506, 307]}}, "conductivity_over_relaxation_time_1e18_per_ohm_m_s": {"300 K": [0.0085, 0.085, 0.85, 7.9], "600 K": [0.0064, 0.064, 0.64, 6.2], "900 K": [0.0054, 0.054, 0.54, 5.2]}, "conductivity_over_relaxation_time_by_axis_1e18_per_ohm_m_s": {"best conducting": {"300 K": [0.013, 0.13, 1.3, 12], "600 K": [0.0099, 0.099, 0.99, 9.5], "900 K": [0.0081, 0.081, 0.81, 7.9]}, "second": {"300 K": [0.0092, 0.092, 0.91, 8.5], "600 K": [0.0068, 0.068, 0.68, 6.5], "900 K": [0.0056, 0.056, 0.56, 5.4]}, "third": {"300 K": [0.003, 0.03, 0.3, 2.8], "600 K": [0.0026, 0.026, 0.26, 2.6], "900 K": [0.0025, 0.025, 0.25, 2.4]}}, "fermi_level_below_the_valence_band_top_eV": {"300 K": [-0.17, -0.11, -0.05, 0.01], "600 K": [-0.41, -0.29, -0.17, -0.04], "900 K": [-0.65, -0.47, -0.29, -0.11]}, "conductivity_mass_in_electron_masses": {"300 K": [3.3, 3.3, 3.3, 3.6], "600 K": [4.4, 4.4, 4.4, 4.5], "900 K": [5.2, 5.2, 5.2, 5.4]}, "seebeck_mass_in_electron_masses": {"300 K": [10, 10, 10, 9.9], "600 K": [8.1, 8.1, 8.0, 7.8], "900 K": [6.7, 6.7, 6.7, 6.5]}, "highest_power_factor_over_relaxation_time_1e10_W_per_m_K2_s": {"300 K": 33, "600 K": 41, "900 K": 43}, "doping_at_that_power_factor_per_cm3": {"300 K": 1e+21, "600 K": 1e+21, "900 K": 1e+21}, "seebeck_coefficient_at_that_power_factor_microvolt_per_K": {"300 K": 204, "600 K": 258, "900 K": 285}, "gap_of_these_bands_eV": 3.48}, "structure": {"cell": {"a": 5.293, "b": 5.632, "c": 9.241, "beta": 124.3}, "sites": [["Y", "4e", 0.2281, 0.0705, 0.7477], ["Zn", "2a", 0, 0, 0], ["Ti", "2d", 0.5, 0, 0.5], ["O", "4e", 0.1444, 0.1843, 0.4441], ["O", "4e", 0.256, 0.7053, 0.4364], ["O", "4e", 0.3753, 0.0446, 0.258]], "relaxed_in": "r²SCAN", "starting_structure": "a calculated one from the Open Quantum Materials Database"}, "ground_state": {"method": "r²SCAN", "program": "dft", "energy_above_hull_meV_per_atom": 24, "magnetic_order": "none"}, "notes_on_the_results": {"notes": ["The bands have a gap of 3.48 eV, against a gap of 3.49 eV without spin–orbit coupling.", "Within 0.3 eV of their top, the valence bands have maxima at the zone-boundary point k = (0.5, 0, 0) (one valley), at the zone-boundary point k = (0.5, 0, −0.5) (one valley, 0.01 eV lower), at a point near k = (0.14, 0.38, −0.12) (2 valleys, 0.02 eV lower), at the zone-boundary point k = (0.5, 0, 0) (one valley, shared by 2 bands, 0.02 eV lower) and further off at other points. Here k is in the reciprocal axes of the conventional cell. Valleys with a barrier of under 15 meV between them count as one.", "The highest power factor is sought among the dopings of 10¹⁷ to 10²¹ per cm³ that give the coefficient the carriers' own sign, and leave the Fermi level within 0.5 eV of the gap. At 300, 600 and 900 K it is still rising at one of those limits."]}, "run_times": {"this_property": ["r²SCAN+SOC single point with band energies, 3 runs (20 atoms, 48 k-points): from 14 s (bands at 57 k-points) to 86 s (bands at 221 k-points) on 16 vCPUs, summing to 2.7 min.", "BoltzTraP2, band interpolation and Boltzmann transport (20 atoms, 18 bands, 368 irreducible k-points): 6 s on 4 vCPUs (AMD EPYC).", "BoltzTraP2, band interpolation and search for valleys (20 atoms, 18 bands, 368 irreducible k-points): 3 s on 4 vCPUs (AMD EPYC).", "Together these used 44 vCPU-minutes."]}}